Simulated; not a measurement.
{"material": "amorphous Zr₃₉La₂₂Si₂₀Y₁₉ oxide", "nominal_atomic_percent": {"La": 7.87, "O": 64.22, "Si": 7.16, "Y": 6.8, "Zr": 13.95}, "how_its_cells_were_made": "The learned potential PET-MAD-S 1.6 cooled 6 melts of about 100 atoms (starting temperature 3600 to 4400 K) at 80 to 98 K/ps, with its pressure corrected to DFT's, to 45% of their starting temperature, and then to 300 K in a few ps. VASP, in r²SCAN+rVV10 without spin, then relaxed each glass's atoms and volume at 0 K. Springs kept the hot anions from pairing. So fast a quench leaves more disorder than a real glass has, and the composition may really crystallise or unmix.", "cells": 6, "density": {"method": "The volume that VASP's r²SCAN+rVV10 gave after the learned potential's quench.", "known_error": "It was 4% from the measured density (root mean square) in 45 oxide glasses and dense films.", "g_per_cm3": 5.14}, "thermal_conductivity": {"method": "Calculated by the harmonic theory of Allen and Feldman, in r²SCAN+rVV10 without spin, by our plane-wave PAW DFT code. That relaxed each cell's atoms again at its volume, to 0.003 eV/Å, and found its force constants by perturbation theory, at 500 eV and Γ. They were interpolated to 4×4×4 wavevectors, with the long-ranged forces of the Born charges. A mode's diffusivity sums its couplings to the others by the heat flux, and we gave that sum's delta function a Gaussian's standard deviation of 1 to 1.1 meV, which is four spacings of the lower half of the modes. The modes have Bose–Einstein statistics, and the structure is frozen at every temperature. Anharmonicity, the long free paths of sound waves, any electrons' heat and a film's interfaces are left out.", "known_error": "It usually reads low, and it failed its check on films. For about 55 bulk oxide glasses at room temperature, it gave a median 0.8 of the measured value, and 0.65 to 1.1 for eight in ten. About a quarter of those were measured as diffusivities, which we multiplied by our own heat capacities. For 19 oxide and nitride films the median was 0.8 too, but that range was 0.5 to 1.6, and it predicted the changes between one laboratory's films no better than assuming none. In–Zn and In–Ga–Zn oxides read 0.45 to 0.75, and no oxide of Hf or Zr could be checked. Other temperatures are nearly unchecked, and the cold values can be much lower still, as Si₃N₄'s was at 100 K.", "numerical_tests": "In tests on three to fourteen oxide cells each, other k-points, a higher cutoff or HSE06 moved the value at 300 K by under 2%. Twice the atoms moved Al₂O₃'s by 2%, and SiO₂'s by −1 ± 8%. VASP's force constants, with our own sum, agreed within 3% in two cells.", "cautions": ["Some of these results are doubtful; see the notes after them."], "at_300_k_w_per_m_k": 0.806, "its_standard_error_over_the_cells": 0.007, "by_cell_at_300_k_w_per_m_k": {"1": 0.777, "2": 0.803, "3": 0.81, "4": 0.829, "5": 0.815, "6": 0.802}, "thermal_diffusivity_at_300_k_mm2_per_s": 0.353, "by_temperature_w_per_m_k": {"100 K": 0.421, "150 K": 0.575, "200 K": 0.681, "250 K": 0.755, "300 K": 0.806, "400 K": 0.869, "500 K": 0.903, "600 K": 0.924}, "notes_on_the_results": {"cautions": ["In cells 1 and 4, some interpolated modes away from Γ are imaginary, and are left out.", "In cell 4, halving or doubling the Gaussian changes the value at 100 K by 12%."]}}, "minimum_thermal_conductivity": {"method": "Cahill and Pohl's formula, for comparison, with the speeds of sound from Voigt's averages of VASP's r²SCAN+rVV10 elastic constants. For those a learned potential proposed how the ions follow a strain.", "known_error": "For about 75 oxides and nitrides, the value at 300 K was a median 1.0 times the measured one, and 0.7 to 1.6 for eight in ten. Such cells' Young's moduli average about a fifth under the measured ones, so the speeds are probably a tenth low.", "longitudinal_and_transverse_speeds_km_per_s": [5.35, 2.81], "at_300_k_w_per_m_k": 0.95, "at_high_temperature_w_per_m_k": 1.1}, "thermodynamics": {"method": "Our harmonic sums over the same r²SCAN+rVV10 modes of our DFT code, at constant volume.", "known_error": "They weren't checked against measurements. They leave out anharmonicity, expansion, the glass transition and the configurational entropy.", "heat_capacity_j_per_g_k": {"100 K": 0.187, "150 K": 0.281, "200 K": 0.353, "250 K": 0.406, "300 K": 0.444, "400 K": 0.495, "500 K": 0.525, "600 K": 0.544}, "vibrational_entropy_at_300_k_j_per_k_and_mole_of_atoms": 19.8, "zero_point_energy_mev_per_atom": 70.4}, "vibrations": {"method": "Our sums over the same harmonic r²SCAN+rVV10 modes and Allen–Feldman diffusivities of our DFT code, with the cells pooled. A participation ratio is 1 where all atoms share a mode's energy equally.", "known_error": "They weren't checked against measurements. In four cells of various glasses, VASP's wavenumbers agreed within about 5 cm⁻¹ (root mean square). So small a cell describes the lowest band poorly, and overstates a localised mode's participation ratio.", "columns": ["per cent of the modes", "their mean diffusivity in mm²/s", "per cent of the conductivity at 300 K", "their mean participation ratio at Γ", "per cent of the infrared intensity at Γ, by the Born charges of every cell"], "by_wavenumber_per_cm": {"0 to 100": [8.7, 0.629, 20.5, 0.21, 1.3], "100 to 200": [19.0, 0.42, 28.9, 0.35, 7.8], "200 to 300": [17.4, 0.315, 18.5, 0.42, 15.4], "300 to 400": [14.8, 0.277, 12.4, 0.37, 22.1], "400 to 500": [13.3, 0.281, 9.7, 0.33, 19.6], "500 to 600": [10.2, 0.289, 6.5, 0.33, 10.4], "600 to 700": [5.4, 0.248, 2.4, 0.2, 3.7], "700 to 800": [2.5, 0.078, 0.3, 0.08, 3.0], "800 to 900": [3.6, 0.057, 0.2, 0.06, 5.7], "900 to 1000": [3.8, 0.112, 0.4, 0.08, 7.7], "1000 to 1100": [1.3, 0.104, 0.1, 0.06, 3.2], "1100 to 1200": [0.1, 0.016, 0.0, 0.03, 0.1]}}, "dielectric_response": {"method": "Perturbation theory in r²SCAN+rVV10 by our DFT code, on a shifted 2×2×2 mesh, with the ions' part from the harmonic modes at Γ. One soft mode can dominate that part in a cell, so these are medians over every cell.", "known_error": "These weren't themselves checked against measurements. In 356 oxide cells both constants were a median 2% above those of a method in VASP, whose static constant erred by about 25% against measured oxides. That one was 1.6 to 1.8 times too high for five of nine films with much La or Zr, and only 0.4 to 0.6 of the four highest measured constants, those of Nb₂O₅, SrTa₂O₆, LaLuO₃ and a bismuth borate.", "electronic_dielectric_constant": 3.96, "static_dielectric_constant": 19.5, "mean_born_charges_e": {"La": 4.2, "O": -2.35, "Si": 3.3, "Y": 3.84, "Zr": 4.88}}, "run_times": ["r²SCAN+rVV10 relaxation, perturbation theory with a field and Allen–Feldman sums in our DFT code, 6 runs (98 to 103 atoms): 513 to 709 s each on 16 vCPUs (AMD EPYC)."]}